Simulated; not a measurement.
{"formula": "Zn2TeSe", "space_group": "Cm", "property": "infrared spectrum", "method": {"name": "r²SCAN+rVV10, from the harmonic vibrations at Γ and the Born charges, with the response to a field in r²SCAN", "program": "dft", "known_error": "In our tests of r²SCAN on 200 measured infrared and Raman lines of 41 crystals, half of the frequencies were within 1.6% and nine in ten within 7%, soft ones worst, but no intensity was compared with a measurement."}, "notes": ["By symmetry, the optical modes are 14A′ + 7A″, seen in both Raman and infrared spectra.", "Only a few kinds of bond are examined in naming a mode's motion, so it may also stretch others.", "The lines are at their harmonic, transverse frequencies. Stability away from Γ wasn't calculated. Intensities are areas, averaged over directions and for a mole of the formula as it's written. A relative one has the largest as 100. Brackets give the direction of the field that is absorbed. Only the main shares of the kinetic energy are given.", "The values leave out spin–orbit coupling.", "The remaining notes are on the crystal's structure and ground state.", "The gap in r²SCAN+rVV10 is typically 20 to 30% too narrow, by our tests.", "With spin–orbit coupling a gap in r²SCAN+rVV10 is usually too narrow, so it needn't be nearer the real one than the gap without."], "values": {"infrared_active_lines": 21, "strongest_line_cm-1": 195, "its_intensity_km_per_mol": 140, "total_intensity_km_per_mol": 635, "highest_polar_longitudinal_frequency_cm-1": 236, "lines": [{"frequency_cm-1": 46, "symmetry": "A″ (∥ b)", "relative_intensity": 0, "raman_active": true, "kinetic_energy": "Te 49%, Zn 41%"}, {"frequency_cm-1": 48, "symmetry": "A′ (⊥ b)", "relative_intensity": 0, "raman_active": true, "kinetic_energy": "Zn 44%, Te 37%, Se 19%"}, {"frequency_cm-1": 59, "symmetry": "A″ (∥ b)", "relative_intensity": 0, "raman_active": true, "kinetic_energy": "Zn 52%, Te 26%, Se 23%"}, {"frequency_cm-1": 61, "symmetry": "A″ (∥ b)", "relative_intensity": 0, "raman_active": true, "kinetic_energy": "Zn 56%, Se 34%"}, {"frequency_cm-1": 79, "symmetry": "A′ (⊥ b)", "relative_intensity": 0, "raman_active": true, "kinetic_energy": "Zn 53%, Te 33%"}, {"frequency_cm-1": 80, "symmetry": "A′ (⊥ b)", "relative_intensity": 0, "raman_active": true, "kinetic_energy": "Zn 57%, Se 22%, Te 21%"}, {"frequency_cm-1": 140, "symmetry": "A′ (⊥ b)", "relative_intensity": 0, "raman_active": true, "kinetic_energy": "Te 48%, Zn 31%, Se 21%"}, {"frequency_cm-1": 143, "symmetry": "A′ (⊥ b)", "relative_intensity": 0, "raman_active": true, "kinetic_energy": "Zn 35%, Te 33%, Se 32%"}, {"frequency_cm-1": 159, "symmetry": "A′ (⊥ b)", "relative_intensity": 0, "raman_active": true, "kinetic_energy": "Zn 51%, Se 30%, Te 19%"}, {"frequency_cm-1": 178, "symmetry": "A′ (⊥ b)", "relative_intensity": 22, "raman_active": true, "kinetic_energy": "Zn 65%, Te 32%", "motion": "stretches Zn–Te"}, {"frequency_cm-1": 184, "symmetry": "A′ (⊥ b)", "relative_intensity": 39, "raman_active": true, "kinetic_energy": "Zn 60%, Te 37%", "motion": "stretches Zn–Te"}, {"frequency_cm-1": 187, "symmetry": "A′ (⊥ b)", "relative_intensity": 53, "raman_active": true, "kinetic_energy": "Zn 64%, Te 34%", "motion": "stretches Zn–Te"}, {"frequency_cm-1": 187, "symmetry": "A″ (∥ b)", "relative_intensity": 23, "raman_active": true, "kinetic_energy": "Zn 61%, Te 38%", "motion": "stretches Zn–Te"}, {"frequency_cm-1": 188, "symmetry": "A″ (∥ b)", "relative_intensity": 29, "raman_active": true, "kinetic_energy": "Zn 61%, Te 38%", "motion": "stretches Zn–Te"}, {"frequency_cm-1": 191, "symmetry": "A′ (⊥ b)", "relative_intensity": 22, "raman_active": true, "kinetic_energy": "Zn 75%, Te 22%", "motion": "stretches Zn–Te"}, {"frequency_cm-1": 195, "symmetry": "A″ (∥ b)", "relative_intensity": 100, "raman_active": true, "kinetic_energy": "Se 51%, Zn 48%", "motion": "stretches Zn–Se"}, {"frequency_cm-1": 197, "symmetry": "A″ (∥ b)", "relative_intensity": 0, "raman_active": true, "kinetic_energy": "Se 56%, Zn 43%", "motion": "stretches Zn–Se"}, {"frequency_cm-1": 198, "symmetry": "A′ (⊥ b)", "relative_intensity": 61, "raman_active": true, "kinetic_energy": "Se 50%, Zn 48%", "motion": "stretches Zn–Se"}, {"frequency_cm-1": 209, "symmetry": "A′ (⊥ b)", "relative_intensity": 21, "raman_active": true, "kinetic_energy": "Zn 56%, Se 42%", "motion": "stretches Zn–Se"}, {"frequency_cm-1": 212, "symmetry": "A′ (⊥ b)", "relative_intensity": 57, "raman_active": true, "kinetic_energy": "Se 53%, Zn 43%", "motion": "stretches Zn–Se"}, {"frequency_cm-1": 215, "symmetry": "A′ (⊥ b)", "relative_intensity": 25, "raman_active": true, "kinetic_energy": "Se 58%, Zn 40%", "motion": "stretches Zn–Se"}]}, "structure": {"cell": {"a": 13.736, "b": 4.154, "c": 7.17, "beta": 100.22}, "sites": [["Zn", "2a", 0, 0, 0], ["Zn", "2a", 0.2363, 0, 0.7482], ["Zn", "2a", 0.4827, 0, 0.4668], ["Zn", "2a", 0.7463, 0, 0.2215], ["Te", "2a", 0.4301, 0, 0.8009], ["Te", "2a", 0.6761, 0, 0.54], ["Se", "2a", 0.1819, 0, 0.0543], ["Se", "2a", 0.9276, 0, 0.2906]], "relaxed_in": "r²SCAN+rVV10", "starting_structure": "a calculated one from the Alexandria database"}, "ground_state": {"method": "r²SCAN+rVV10", "program": "dft", "energy_above_hull_meV_per_atom": 18, "magnetic_order": "none"}, "notes_on_the_results": {"notes": ["The Born charges, as means over directions and each element's atoms, are 2.03 for Zn, −1.82 for Te and −2.25 for Se."]}, "run_times": {"this_property": ["r²SCAN+rVV10 finite-difference Γ-point phonons with their ground state (8 atoms, 80 k-points): 89 s on 16 vCPUs (AMD EPYC).", "r²SCAN DFPT permittivity and Born charges with their ground state (8 atoms, 80 k-points, 480-point k-mesh for the density and further k-points of its own for the field's response): 91 s on 16 vCPUs (AMD EPYC).", "Together these used 48 vCPU-minutes."]}}